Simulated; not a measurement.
{"formula": "GdNiIn", "space_group": "P-62m", "property": "Bader charges", "method": {"name": "r²SCAN, with Bader's analysis of the density", "program": "our DFT code", "known_error": "In our tests on over 100 crystals, our DFT code's and VASP's mean charges of an element differed by 0.01 e in the median, and by about 0.3 e at most, in perchlorates, where our DFT code's match a calculation with all the electrons."}, "notes": ["Sites are numbered by element in the order of the structure's list, and are given only where an element's atoms differ by 0.05 e or more.", "A Bader charge is not an oxidation state: in a salt it's usually smaller, and in an alloy it also counts how the atoms share the space.", "Our own script averages the atoms' charges, and gives any maximum of the density on a bond between two like atoms of a non-metal or metalloid to those atoms.", "Electrons between the atoms, as in an electride, count as an atom's unless the density has a maximum there.", "The remaining notes are on the crystal's structure and ground state.", "r²SCAN can choose the wrong magnetic order in a metal."], "structure": {"cell": {"a": 7.419, "c": 3.851}, "sites": [["Gd", "3f", 0.412, 0, 0], ["Ni", "1a", 0, 0, 0], ["Ni", "2d", "1/3", "2/3", 0.5], ["In", "3g", 0.7498, 0, 0.5]], "relaxed_in": "r²SCAN", "starting_structure": "a calculated one from the Open Quantum Materials Database"}, "values": {"mean_charges_e": {"Gd": 1.41, "Ni": -1.05, "In": -0.36}, "charges_of_unlike_sites_e": {"Ni1": -0.83, "Ni2": -1.16}, "mean_basin_volumes_Å3": {"Gd": 18.3, "Ni": 19.6, "In": 23.3}}, "ground_state": {"method": "r²SCAN", "program": "our DFT code", "energy_above_hull_meV_per_atom": 0, "magnetic_order": "ferromagnetic"}, "run_times": {"this_property": ["Our DFT code, r²SCAN single point with Bader charges (9 atoms, 784 k-points, spin-polarised): 65 s on 16 vCPUs (AMD EPYC)."]}}